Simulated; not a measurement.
{"formula": "ZnWO3F2", "space_group": "Cmcm", "property": "point defect", "of": {"defect": "Al on Zn's site"}, "method": {"name": "r²SCAN supercell at one k-point, searched from several starting structures in PBEsol, corrected for its size, and set against HSE06's band edges", "program": "VASP 6.6.1, with our DFT code for the band edges and the permittivity, and pydefect 0.10.1 for the correction"}, "notes": ["Charges from +1 to −1 were calculated, in a supercell of 70 atoms whose images lie 9.6 Å apart. There, at one mean-value k-point, away from Γ, VASP relaxed ten defect structures with PBEsol, and then, with r²SCAN, the best at each charge that the defect held. A relaxation stops, often at its first step in the second functional, once it is predicted to gain under 4 meV more in the first or 8 meV in the second, and that gain is counted. One that runs out of steps may have up to 50 meV left. The size correction (after Kumagai and Oba) uses a static permittivity of 9 to 62 by axis.", "Only the nearest neighbours are listed, so longer bonds may be left out. In such a compound of W, HSE06's gap may be too wide as well as too narrow, and the levels' depths err with it. The edges' error also passes into the formation energies of charged states, and of those with a shallow or localised carrier.", "The remaining notes are on the crystal's structure and ground state.", "In a wide-gap oxide of Ti, V, Nb, Ta, Mo or W, the gap in r²SCAN is typically 0 to 15% below the measured edge of absorption, by our tests."], "caution": "Some of these results are doubtful; see the notes after them.", "values": {"host_band_gap_eV": 5.04, "stable_charges": [1, 0], "further_charges_may_be_stable": true, "transition_levels": [{"charges": "+1/0", "above_valence_band_eV": 4.48, "below_conduction_band_eV": 0.56, "kind": "electron localised at the defect"}], "formation_energy_with_fermi_level_at_valence_band_top_eV": {"+1": -3.29, "0": 1.19}, "formation_energy_with_fermi_level_in_mid_gap_eV": -0.77, "growth_for_these_energies": {"favours_the_defect": "most", "chemical_potentials_from_elements_at_0_K_eV": {"Al": -5.78, "Zn": -1.31}, "in_equilibrium_with": ["the phases into which the crystal would decompose, in its place", "solid ZnF₂ from the Materials Project", "solid WO₃ from the Materials Project", "solid AlF₃ from the Materials Project", "solid W₉O₂₆ (structure by analogy)", "solid ZnWO₄ from the Materials Project"]}, "unpaired_electrons": {"+1": 0, "0": 1}, "capture_of_a_carrier": {"charge_before": 0, "captures": "hole", "zero_phonon_line_eV": 4.48, "relaxation_energy_eV": 0.83, "mean_phonon_energy_meV": 92, "huang_rhys_factor": null, "classical_barrier_to_nonradiative_capture_eV": 4.04, "emission_peak_if_radiative_eV": 3.65, "emission_width_at_300_K_eV": 0.67}}, "structure": {"cell": {"a": 3.655, "b": 10.042, "c": 9.627}, "sites": [["Zn", "4a", 0, 0, 0], ["W", "4c", 0, 0.2686, 0.25], ["O", "4c", 0, 0.8136, 0.25], ["O", "8f", 0, 0.157, 0.11], ["F", "8f", 0, 0.4296, 0.1095]], "relaxed_in": "r²SCAN", "starting_structure": "a calculated one from the Open Quantum Materials Database"}, "ground_state": {"method": "r²SCAN", "program": "our DFT code", "energy_above_hull_meV_per_atom": 14, "magnetic_order": "none"}, "notes_on_the_results": {"notes": ["Aligned by the mean electrostatic potential, HSE06's valence-band top lies 0.82 eV below r²SCAN's, and its conduction-band bottom 0.42 eV above r²SCAN's, whose gap is 3.81 eV with the supercell's settings. These values leave out spin–orbit coupling, which narrows the ground state's gap by 0.03 eV. Unless it is said below, a deep level stays put while those edges move, so its depth changes by that edge's shift.", "At the level (+1/0) the electron is localised on a single W (one with 2 F and 4 O neighbours). Its energy is taken from the orbital that it fills, in the distorted cell with that orbital empty, since r²SCAN would spread it out, and moves with the conduction-band bottom from r²SCAN to HSE06. It isn't known whether the defect can turn negative, since no starting structure put a second electron into the first one's distortion.", "At a charge of +1, it has 4 F at 1.85 Å and 2 O at 1.88 Å, where Zn had 2 O at 1.90 Å and 4 F at 2.22 Å. At a charge of 0 the defect has the localised electron. 60% of its orbital is on one W, with 14% on one O and 8% on another W nearby. The first W's 4 bonds to O, of 1.75 to 1.91 Å, lengthen by between 0.00 and 0.12 Å, and its 2 bonds to F, of 2.10 to 2.17 Å, lengthen by 0.02 Å. Farther out, one Zn at 3.80 Å moves most, by 0.59 Å inwards.", "These energies put the crystal 14 meV per atom above its competing phases of other formulas, which is within the functional's error, so it is taken as level with them, which narrows the chemical potentials' range or fixes them.", "At a charge of 0 the defect can capture a hole from the valence-band top, which frees 4.48 eV. The atoms then move, by 5.6 amu^½ Å in mass-weighted distance, and give 0.83 eV to phonons, so the emission peaks at 3.65 eV. Of that relaxation, 0.36 eV is the correction for the cell's size, mostly for the ions' polarisation beyond it. The motion and its forces are only those within the cell. By the forces that set off that motion, the phonons' mean energy is 92 meV, and so the Huang–Rhys factor is 8.9. That makes the band 0.65 eV wide at half its height in the cold, and 0.67 eV at 300 K. The two states' parabolas cross 4.0 eV up, which is the classical barrier to capture without light. Any error in HSE06's gap passes into these energies. Stiff modes rule the phonons' mean energy, and far softer ones the atoms' motion, so that Huang–Rhys factor can't be trusted. The hole is taken from its band's edge, though by this method it first traps itself in this crystal, by 1.04 eV, which would lower the zero-phonon line by as much. In our tests in GaN, this method's emission peaks were 0.15 to 0.9 eV too low.", "At a charge of −1 the extra electrons spread widely from each of the search's usual starting structures that settled in PBEsol, whose conduction band lies too low. So four distorted starting structures were relaxed again at a k-point where that band lies 0.12 eV higher. None gave a settled structure with those electrons localised in the gap. A DX centre isn't ruled out.", "By this method an electron also traps itself in the perfect crystal, by 0.40 eV, so no more than the rest of its depth binds it to the defect.", "F₂ and O₂ are taken as no richer than at 1000 K and 1 bar, and all else is at 0 K. With the Fermi level less than 3.29 eV above the valence-band top its energy is below zero, so it would form until it had pushed the Fermi level back.", "The remaining notes are on the crystal's structure and ground state.", "The crystal's relaxation began in space group P2_1/m with 14 atoms in the primitive cell, and ended within 0.03 Å of the higher symmetry of space group Cmcm."], "on_the_method": {"known_error": "Twenty donors' levels were 0.15 eV from measured ones on average, but the seven deeper than 0.1 eV were 0.4 off and the worst 1.4; formation energies were 0.5 eV off for Schottky and Frenkel pairs, nearly all in halides, and a like calculation of neutral oxygen vacancies was 0.8 eV off."}}, "run_times": {"this_property": ["Our DFT code, r²SCAN single point, 2 runs (14 atoms): 8 s (60 k-points) and 16 s (234 k-points) on 4 vCPUs (AMD EPYC).", "Our DFT code, HSE06 single point with band energies (14 atoms, 30 k-points, bands at 7 k-points): 61 s on 16 vCPUs (AMD EPYC).", "Our DFT code, r²SCAN single point with band energies (14 atoms, 108 k-points, bands at 4 k-points): 12 s on 4 vCPUs (AMD EPYC).", "Our DFT code, r²SCAN DFPT Γ-point phonons, permittivity and Born charges with their ground state (14 atoms, 60 k-points, further k-points of its own for the field's response): 36 s on 16 vCPUs (AMD EPYC).", "pydefect, finite-size charge corrections, 16 runs: 2 to 4 s each on 4 vCPUs, summing to 44 s.", "Its runs, timed or not, include those on the perfect crystal, and any on an element, but not those behind its hull of competing phases."]}}